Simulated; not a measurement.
{"formula": "KBaBP2O8", "space_group": "Cc", "property": "orbital make-up of the electronic states", "method": {"name": "r²SCAN, with Löwdin's projections of the states", "program": "our DFT code", "known_error": "In our tests on 61 crystals, our DFT code and VASP agreed within 0.05 eV on a centre and 1 point on a share nine times in ten, but another choice of orbitals often changes a share by 10 to 60% of itself, and typically moves a centre by 0.1 eV, or by 0.3 for an early metal's d and 0.7 for a metal's p."}, "notes": ["Our DFT code projects the states on free atoms' orbitals, made orthogonal by Löwdin's method, and our own script averages over energy, so counts and shares are approximate.", "A shell's centre is the mean energy of the middle 80% of its filled states, over all its element's atoms, and its marks are the means around their 10% and 90% points. Its count includes its share of the bonds, so a formally empty shell has one too.", "What a shell has below the lowest energy that is counted, as in the 2s bands of N, O and F, is left out, so its count can be short.", "Energies are from the valence-band top, and states are counted down to −12 eV, or −17 for K 3p and Ba 5p. A shell may have gaps between its marks, so its centre is a mean and needn't be a level. Weight in a distant band can pull a mark far out, and the centre too.", "The shares of the highest filled and the lowest empty state are means over any states that are degenerate with them. Those within 0.3 eV can differ, since a flatter band nearby can outweigh that state.", "The empty d shell of Ba is projected on for the shares, and not for the counts.", "The d shell of Ba is wide enough to take in part of the neighbours' states, so its weight in the filled states can be too high.", "These states are calculated without spin–orbit coupling, which would split Ba 5p.", "The remaining notes are on the crystal's structure and ground state.", "The gap in r²SCAN is typically 20 to 30% too narrow, by our tests."], "caution": "Some of these results are doubtful; see the notes after them.", "structure": {"cell": {"a": 10.176, "b": 10.166, "c": 8.723, "beta": 124.07}, "sites": [["K", "4a", 0, 0.0733, 0], ["Ba", "4a", 0.1139, 0.3105, 0.4979], ["B", "4a", 0.4274, 0.1347, 0.2452], ["P", "4a", 0.2492, 0.3273, 0.9907], ["P", "4a", 0.3549, 0.0711, 0.4993], ["O", "4a", 0.0708, 0.2856, 0.8494], ["O", "4a", 0.1784, 0.0617, 0.4087], ["O", "4a", 0.2659, 0.4653, 0.0623], ["O", "4a", 0.2946, 0.2252, 0.1486], ["O", "4a", 0.3382, 0.3037, 0.9003], ["O", "4a", 0.4003, 0.0469, 0.3561], ["O", "4a", 0.4237, 0.1979, 0.6072], ["O", "4a", 0.4491, 0.0511, 0.1248]], "relaxed_in": "r²SCAN", "starting_structure": "a calculated one from the Materials Project"}, "values": {"filled_shells": {"K 3p": {"electrons_per_atom": 6.0, "centre_eV": -10.8, "lower_mark_eV": -10.9, "upper_mark_eV": -10.7}, "Ba 5p": {"electrons_per_atom": 5.9, "centre_eV": -10.03, "lower_mark_eV": -10.2, "upper_mark_eV": -8.8}, "B 2p": {"electrons_per_atom": 1.1, "centre_eV": -6.69, "lower_mark_eV": -9.2, "upper_mark_eV": -3.2}, "P 3p": {"electrons_per_atom": 1.1, "centre_eV": -4.83, "lower_mark_eV": -8.3, "upper_mark_eV": -2.1}, "O 2p": {"electrons_per_atom": 5.1, "centre_eV": -2.53, "lower_mark_eV": -7.0, "upper_mark_eV": -0.3}}, "shares_within_0.3_eV_of_the_valence_band_top_percent": {"O 2p": 97, "Ba 5d": 1, "the rest": 2}, "shares_within_0.3_eV_of_the_conduction_band_bottom_percent": {"Ba 5d": 10, "O 2p": 2, "P 3p": 1, "the rest": 87}, "shares_of_the_highest_filled_state_percent": {"O 2p": 97, "Ba 5d": 1, "the rest": 2}, "shares_of_the_lowest_empty_state_percent": {"Ba 5d": 8, "O 2p": 1, "the rest": 91}}, "ground_state": {"method": "r²SCAN", "program": "our DFT code", "energy_above_hull_meV_per_atom": 0, "magnetic_order": "none"}, "notes_on_the_results": {"notes": ["The highest energy at which K 3p holds most of the states is −10.68 eV, with no empty range between that and the next filled states. The highest energy at which Ba 5p holds most of the states is −9.83 eV, with no empty range between that and the next filled states.", "The rest of the states lies in shells that aren't named, such as most elements' outer s, or in no orbital, as between the atoms. At the conduction-band bottom it is so large that the named shells are a poor description. Most metals' empty p shells aren't projected on, so their neighbours' counts and shares take in part of that weight."]}, "run_times": {"this_property": ["Our DFT code, r²SCAN single point with density of states, 2 runs (26 atoms, 4×4×4 k-mesh, 648-point k-mesh for the density of states): 3.0 to 3.6 min each on 16 vCPUs (Intel Xeon).", "Of these, the runs added for the analysis of the shells (methods run: r²SCAN) used 47 vCPU-minutes.", "Of these, the runs added for the analysis of the band edges (methods run: r²SCAN) used 58 vCPU-minutes.", "A calculation may also rest on runs that weren't added for it."]}}